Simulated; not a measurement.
{"formula": "Ru6Ga5Sb", "space_group": "Immm", "property": "electric field gradients and quadrupole couplings", "method": {"name": "r²SCAN", "program": "dft", "known_error": "In our tests on 74 crystals, 83 quadrupole couplings of various elements lay typically 10% from the measured ones, and within 25% four times in five, though small ones can be far off."}, "notes": ["The gradients are for atoms at rest. Vzz is the tensor's principal value of largest size. A coupling is the size of eQVzz/h, for the isotope's tabulated quadrupole moment Q (Stone, IAEA, INDC(NDS)-0833, 2021). A site's number counts its element's sites in the structure's order.", "Spin–orbit coupling is left out, which can move the gradients at and beside Sb. In our tests it moved some heavy elements' by next to nothing, and Bi's in Bi₂Se₃ by over half."], "caution": "Some of these results are doubtful; see the notes after them.", "values": {"sites": {"Ru1": {"Vzz_1e21_V_per_m2": -0.75, "asymmetry": 0.46, "isotope": "101Ru", "quadrupole_coupling_size_MHz": 8.33, "highest_NQR_line_MHz": 2.41}, "Ru2": {"Vzz_1e21_V_per_m2": null}, "Ga1": {"Vzz_1e21_V_per_m2": 1.71, "asymmetry": 0.16, "isotope": "69Ga", "quadrupole_coupling_size_MHz": 7.05, "highest_NQR_line_MHz": 3.54}, "Ga2": {"Vzz_1e21_V_per_m2": -0.1, "asymmetry": 0.4, "isotope": "69Ga", "quadrupole_coupling_size_MHz": 0.415, "highest_NQR_line_MHz": 0.213}, "Ga3": {"Vzz_1e21_V_per_m2": -0.91, "asymmetry": 0.69, "isotope": "69Ga", "quadrupole_coupling_size_MHz": 3.76, "highest_NQR_line_MHz": 2.02}, "Sb": {"Vzz_1e21_V_per_m2": 1.06, "asymmetry": 0.57, "Vzz_axis": "along b", "isotope": "121Sb", "quadrupole_coupling_size_MHz": 13.9, "highest_NQR_line_MHz": 3.95}}}, "structure": {"cell": {"a": 4.291, "b": 6.069, "c": 12.883}, "sites": [["Ru", "4g", 0, 0.2464, 0], ["Ru", "8l", 0, 0.2511, 0.3327], ["Ga", "2b", 0, 0.5, 0.5], ["Ga", "4i", 0, 0, 0.167], ["Ga", "4j", 0.5, 0, 0.3291], ["Sb", "2c", 0.5, 0.5, 0]], "relaxed_in": "r²SCAN", "starting_structure": "a calculated one from the Alexandria database"}, "ground_state": {"method": "r²SCAN", "program": "dft", "energy_above_hull_meV_per_atom": 25, "magnetic_order": "none"}, "notes_on_the_results": {"notes": ["In 10²¹ V/m², Vzz comes out as +0.42 (asymmetry 0.19) at Ru2. That isn't given as a value, since it changes much with the k-points.", "At Sb, a coarser mesh of k-points changes the gradient by 6%.", "By Löwdin's projections, Sb's p orbital along the axis of Vzz holds 0.99 electrons, and the two across it 1.00 each on average. These counts move charge from anions to cations, so they compare only between sites with like neighbours, and to about 0.03 electron. In our tests an imbalance of under 0.2 electron followed the gradient poorly.", "At Ru1, Ga1, Ga2 and Ga3, a coarser mesh of k-points may change the gradient by up to a quarter, or by 0.04 × 10²¹ V/m² where it is small."]}, "run_times": {"this_property": ["r²SCAN single point with electric field gradients (12 atoms, 1,125 k-points): 19 s on 16 vCPUs (AMD EPYC).", "r²SCAN single point with electric field gradients (12 atoms, 540 k-points): 25 s on 4 vCPUs (AMD EPYC).", "r²SCAN single point (12 atoms, 540 k-points): 43 s on 4 vCPUs (AMD EPYC).", "Together these used 9.6 vCPU-minutes."]}}